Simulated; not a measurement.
{"material": "amorphous SiO₂/largely crystalline HfO₂ with an oxide layer of 75% Rb and 25% Mg", "family": "dipole layers between amorphous silica and largely crystalline hafnia", "design": {"dopant": "Rb", "codopant": "Mg", "share": 25}, "added_cations_1e14_per_cm2": {"Mg": 1.81, "Rb": 5.44}, "method": "Learned potentials made this structure. NEP89 quenched the two films, and PET-MAD relaxed them, and then, with every mass set to 25 u, melted the middle of the stack at 5000 K, held it at 3200 K for 4.5 ps, cooled it to 1400 K in 9 ps and then to 100 K, and relaxed it. r²SCAN at 500 eV (PAW, Γ point, dipole correction) then relaxed it for up to 12 steps, towards 0.12 eV/Å. Atoms tagged 0 stayed where the potentials put them, and those tagged 2 moved as one body. The undoped stacks' and crystalline oxides' values were calculated beforehand in the DFT code, with the same PAW files. A threshold shift is the vacuum step of a blank, which is the same stack with a layer of HfO₂, less this stack's.", "check_against_measurements": "This method missed its check: for six elements, differences between mean shifts were 0.32 V off, where 0.25 was allowed and predicting no change gives 0.44. That supports a large change's direction, and not its size. The other quantities are unchecked. No measured shift was compared for Rb.", "limits": "There is no silicon channel, gate metal or fixed charge, and the layer was put at the interface by hand. The potentials have no explicit long-range electrostatics. PET-MAD's energies favour large dipoles more than r²SCAN's do, so it probably exaggerates differences between layers. The slab's free faces can set its gap. The melt's height is fixed by an assumed volume for each oxide, which the added thickness mostly repeats.", "note": "This is one small glass. Its step scatters from glass to glass by 0.6 to 1.2 V, depending on the layer, so only the mean of many is a prediction. A state's shares are as the DFT code divides it among the atoms, and another division would give other shares.", "zero_of_the_shifts": "The blank only adds HfO₂ to HfO₂, which should shift nothing, yet its vacuum step lies 0.26 ± 0.05 V from that of the stack with no layer, for an unknown cause. So the zero of these shifts is unsure by about that much, and those from the blank were mostly more negative than the measured ones.", "threshold_shift_of_all_cells_V": {"mean": -1.719, "standard_error": 0.12, "cells": 122, "mean_from_the_stack_with_no_layer": -1.463}, "r2SCAN": {"vacuum_step_hafnia_less_silica_eV": -1.987, "slab_gap_eV": 2.903, "highest_filled_state_shares": {"O": 0.94, "Si": 0.04, "Hf": 0.0, "Rb": 0.02, "Mg": 0.0}, "lowest_empty_state_shares": {"O": 0.45, "Si": 0.0, "Hf": 0.47, "Rb": 0.08, "Mg": 0.0}, "threshold_shift_V": 0.649, "largest_force_left_eV_per_angstrom": 0.061, "dopants": {"Mg": {"effective_coordination_number": 3.79, "oxygen_bond_angstrom": 1.988, "share_of_its_oxygens_on_Si": 0.88, "share_of_its_oxygens_on_Hf": 0.12}, "Rb": {"effective_coordination_number": 5.4, "oxygen_bond_angstrom": 2.865, "share_of_its_oxygens_on_Si": 0.7, "share_of_its_oxygens_on_Hf": 0.37}}, "Si_O_Si_bridges": 44, "oxygens_on_one_Si": 9, "O_O_bonds": 0}, "structure_from_the_learned_potentials": {"cell_angstrom": [10.5, 10.5, 29.0], "elements": "O Si O O O O Si O O O Si O O O Si O O Si O Si O Si O O O Si O Si Si O Si Si O O O O Si O O O O O Si O O O O O Si Si Si Si O O O O O O O O Si O O Si Si Si O O Si O Si O Hf O O O Hf Hf Hf O O O Hf Hf O O O Hf Hf O O Hf O O O O Hf O O Hf Hf Hf O O O O O O Hf O Hf O O O O O Hf O Hf Hf O Hf O Hf O O O O O O Hf O Hf O O O O O Hf Hf O O O O O Rb Mg O O O O Rb Rb Mg Rb Rb Rb", "tags": "1010111101100101101110101000101111011100001000010010101001000001011011002222222111221221121211111221122211222111212121212121212122112212121112111111111111111", "positions_angstrom": [[8.798, 9.047, 12.85], [9.276, 6.598, 8.73], [2.19, 9.35, 10.997], [2.996, 5.014, 5.013], [8.39, 3.185, 10.306], [7.32, 7.933, 11.172], [3.329, 1.809, 14.226], [0.634, 0.253, 12.618], [1.563, 6.036, 6.744], [8.936, 6.292, 10.265], [0.88, 1.861, 12.4], [9.256, 2.443, 7.297], [2.486, 1.594, 8.737], [6.44, 10.043, 12.455], [8.118, 1.306, 7.186], [10.385, 8.271, 11.226], [3.411, 5.631, 11.845], [5.619, 5.34, 8.284], [3.889, 0.804, 11.108], [3.663, 9.829, 10.501], [0.99, 2.248, 10.84], [3.418, 9.474, 7.267], [4.622, 3.351, 11.651], [8.483, 7.932, 8.211], [4.781, 1.631, 13.45], [4.455, 5.193, 5.716], [5.246, 6.572, 5.353], [1.819, 4.564, 6.08], [8.028, 10.416, 12.429], [4.248, 5.209, 7.373], [4.971, 1.785, 11.819], [1.724, 2.825, 9.525], [3.537, 3.039, 15.328], [10.218, 2.682, 13.181], [0.328, 7.123, 8.676], [9.004, 6.357, 12.724], [0.966, 9.158, 12.068], [2.819, 3.967, 9.851], [0.644, 3.569, 8.584], [4.739, 2.2, 7.43], [10.146, 8.079, 6.302], [4.772, 8.794, 6.691], [8.88, 7.623, 11.723], [6.522, 4.073, 7.765], [7.016, 1.912, 6.152], [3.622, 9.763, 8.869], [6.17, 6.789, 7.811], [6.306, 1.684, 10.982], [5.922, 2.996, 6.674], [5.887, 7.631, 6.438], [7.71, 1.761, 10.176], [8.675, 8.676, 6.786], [2.244, 2.361, 13.123], [8.685, 10.321, 6.835], [8.521, 0.548, 10.991], [0.257, 4.085, 5.977], [2.465, 3.141, 6.601], [2.812, 0.459, 14.874], [2.119, 8.528, 7.12], [7.323, 1.287, 8.601], [10.026, 3.853, 7.43], [3.101, 0.407, 6.534], [5.366, 3.873, 5.414], [6.044, 8.489, 12.046], [0.922, 7.451, 7.183], [8.688, 2.568, 13.829], [8.232, 1.02, 13.613], [9.201, 5.213, 7.831], [3.977, 4.568, 10.847], [5.154, 5.217, 9.821], [3.167, 1.871, 7.282], [7.318, 8.254, 5.948], [9.689, 2.373, 22.458], [8.334, 9.376, 23.918], [3.083, 5.872, 23.928], [8.333, 5.872, 23.92], [9.701, 5.871, 22.451], [7.032, 4.12, 23.557], [9.701, 9.374, 22.449], [9.486, 5.913, 20.238], [8.721, 2.659, 15.498], [6.954, 5.897, 20.172], [1.787, 7.622, 23.558], [7.038, 7.623, 23.549], [1.752, 5.563, 19.829], [8.275, 0.636, 21.968], [5.884, 2.375, 23.986], [9.72, 2.412, 17.145], [8.136, 7.639, 19.791], [3.025, 4.115, 21.977], [0.277, 9.519, 16.331], [1.779, 0.624, 23.565], [4.035, 4.501, 18.061], [3.986, 9.298, 20.292], [9.437, 2.402, 20.387], [6.931, 9.583, 19.84], [3.137, 0.791, 19.637], [0.631, 2.373, 23.987], [5.554, 4.12, 22.173], [5.327, 9.156, 18.778], [3.188, 4.062, 19.879], [4.449, 5.873, 22.455], [0.305, 4.12, 22.175], [5.893, 5.878, 23.978], [9.238, 0.661, 18.082], [9.455, 9.323, 20.211], [3.038, 7.625, 21.974], [5.553, 0.627, 22.173], [4.437, 2.374, 22.464], [1.3, 5.171, 16.964], [2.418, 3.563, 16.911], [4.14, 7.523, 18.344], [5.894, 9.371, 23.979], [4.458, 0.31, 18.177], [5.564, 7.624, 22.161], [0.95, 2.323, 16.397], [7.032, 0.626, 23.557], [6.655, 7.617, 18.214], [4.448, 9.374, 22.457], [0.077, 9.388, 18.214], [3.075, 2.376, 23.946], [2.837, 7.381, 19.863], [8.276, 4.114, 21.969], [8.086, 4.06, 19.731], [0.642, 5.876, 23.982], [1.5, 10.431, 19.129], [3.083, 9.376, 23.929], [4.22, 2.401, 20.399], [0.305, 0.627, 22.174], [3.024, 0.636, 21.978], [5.65, 5.863, 18.643], [6.932, 4.548, 18.04], [1.78, 4.12, 23.564], [8.326, 2.375, 23.937], [1.321, 7.758, 18.668], [0.316, 7.623, 22.165], [9.596, 4.105, 18.258], [8.289, 7.625, 21.964], [8.27, 0.788, 19.9], [0.209, 5.946, 18.52], [9.377, 7.516, 18.159], [0.641, 9.37, 23.981], [4.276, 5.844, 20.322], [7.106, 2.279, 19.397], [5.723, 7.642, 13.337], [1.14, 5.646, 13.384], [1.105, 10.056, 14.694], [7.823, 3.72, 13.193], [2.275, 2.63, 18.757], [4.756, 8.745, 11.006], [1.389, 8.521, 13.478], [3.809, 8.41, 14.943], [5.983, 2.292, 16.713], [8.483, 4.708, 11.559], [8.415, 7.647, 15.153], [5.492, 5.034, 13.77], [2.789, 6.974, 9.652]]}, "structure_after_r2SCAN": {"cell_angstrom": [10.5, 10.5, 29.0], "elements": "O Si O O O O Si O O O Si O O O Si O O Si O Si O Si O O O Si O Si Si O Si Si O O O O Si O O O O O Si O O O O O Si Si Si Si O O O O O O O O Si O O Si Si Si O O Si O Si O Hf O O O Hf Hf Hf O O O Hf Hf O O O Hf Hf O O Hf O O O O Hf O O Hf Hf Hf O O O O O O Hf O Hf O O O O O Hf O Hf Hf O Hf O Hf O O O O O O Hf O Hf O O O O O Hf Hf O O O O O Rb Mg O O O O Rb Rb Mg Rb Rb Rb", "tags": "1010111101100101101110101000101111011100001000010010101001000001011011002222222111221221121211111221122211222111212121212121212122112212121112111111111111111", "positions_angstrom": [[8.78, 8.98, 12.764], [9.276, 6.598, 8.73], [2.157, 9.334, 10.922], [2.996, 5.014, 5.013], [8.485, 3.15, 10.268], [7.261, 7.837, 11.146], [3.399, 1.658, 14.102], [0.606, 0.171, 12.545], [1.563, 6.036, 6.744], [8.908, 6.265, 10.247], [0.891, 1.772, 12.331], [9.256, 2.443, 7.297], [2.486, 1.594, 8.737], [6.449, 10.004, 12.345], [8.118, 1.306, 7.186], [10.338, 8.21, 11.135], [3.459, 5.61, 11.868], [5.619, 5.34, 8.284], [3.935, 0.765, 11.052], [3.654, 9.79, 10.487], [0.98, 2.203, 10.794], [3.418, 9.474, 7.267], [4.613, 3.304, 11.629], [8.483, 7.932, 8.211], [4.866, 1.532, 13.372], [4.455, 5.193, 5.716], [5.246, 6.572, 5.353], [1.819, 4.564, 6.08], [8.037, 10.356, 12.342], [4.248, 5.209, 7.373], [5.015, 1.748, 11.751], [1.727, 2.822, 9.508], [3.629, 2.92, 15.154], [10.249, 2.616, 13.116], [0.328, 7.123, 8.676], [8.978, 6.296, 12.686], [0.929, 9.078, 11.964], [2.803, 3.975, 9.867], [0.644, 3.569, 8.584], [4.739, 2.2, 7.43], [10.146, 8.079, 6.302], [4.772, 8.794, 6.691], [8.841, 7.546, 11.661], [6.522, 4.073, 7.765], [7.016, 1.912, 6.152], [3.622, 9.763, 8.869], [6.17, 6.789, 7.811], [6.374, 1.714, 10.964], [5.922, 2.996, 6.674], [5.887, 7.631, 6.438], [7.766, 1.748, 10.144], [8.675, 8.676, 6.786], [2.278, 2.205, 13.042], [8.685, 10.321, 6.835], [8.556, 0.502, 10.926], [0.257, 4.085, 5.977], [2.465, 3.141, 6.601], [2.923, 0.296, 14.753], [2.119, 8.528, 7.12], [7.323, 1.287, 8.601], [10.026, 3.853, 7.43], [3.101, 0.407, 6.534], [5.366, 3.873, 5.414], [6.016, 8.442, 12.028], [0.922, 7.451, 7.183], [8.714, 2.495, 13.722], [8.247, 0.95, 13.536], [9.201, 5.213, 7.831], [3.988, 4.546, 10.849], [5.16, 5.198, 9.823], [3.167, 1.871, 7.282], [7.318, 8.254, 5.948], [9.821, 2.251, 22.146], [8.466, 9.255, 23.606], [3.215, 5.751, 23.616], [8.466, 5.75, 23.608], [9.834, 5.75, 22.139], [7.164, 3.998, 23.245], [9.834, 9.252, 22.138], [9.618, 5.812, 19.952], [8.774, 2.595, 15.38], [7.078, 5.775, 19.865], [1.919, 7.5, 23.246], [7.171, 7.501, 23.238], [1.902, 5.437, 19.505], [8.407, 0.515, 21.656], [6.016, 2.253, 23.674], [9.828, 2.296, 16.958], [8.254, 7.528, 19.483], [3.158, 3.993, 21.665], [0.353, 9.398, 16.105], [1.911, 0.503, 23.253], [4.151, 4.403, 17.75], [4.135, 9.176, 19.974], [9.568, 2.271, 20.065], [7.042, 9.458, 19.524], [3.279, 0.684, 19.326], [0.763, 2.251, 23.676], [5.686, 3.998, 21.861], [5.443, 9.044, 18.441], [3.336, 3.945, 19.573], [4.581, 5.751, 22.144], [0.438, 3.998, 21.863], [6.026, 5.756, 23.666], [9.331, 0.51, 17.812], [9.569, 9.207, 19.934], [3.17, 7.503, 21.662], [5.685, 0.505, 21.862], [4.569, 2.252, 22.153], [1.416, 5.128, 16.652], [2.49, 3.484, 16.657], [4.256, 7.405, 18.012], [6.027, 9.249, 23.668], [4.591, 0.206, 17.868], [5.696, 7.502, 21.85], [1.026, 2.234, 16.149], [7.164, 0.504, 23.245], [6.782, 7.495, 17.9], [4.581, 9.253, 22.146], [0.194, 9.285, 17.976], [3.207, 2.254, 23.634], [2.989, 7.256, 19.554], [8.408, 3.992, 21.657], [8.214, 3.962, 19.424], [0.774, 5.754, 23.67], [1.629, 10.357, 18.84], [3.215, 9.254, 23.618], [4.367, 2.284, 20.094], [0.437, 0.505, 21.862], [3.156, 0.515, 21.667], [5.785, 5.744, 18.323], [7.063, 4.435, 17.721], [1.913, 3.998, 23.252], [8.458, 2.253, 23.625], [1.438, 7.666, 18.445], [0.448, 7.502, 21.853], [9.738, 4.026, 17.998], [8.421, 7.503, 21.652], [8.356, 0.673, 19.598], [0.344, 5.856, 18.231], [9.495, 7.408, 17.879], [0.773, 9.248, 23.669], [4.428, 5.726, 20.015], [7.23, 2.185, 19.092], [5.733, 7.646, 13.364], [1.107, 5.54, 13.293], [1.176, 9.984, 14.516], [7.829, 3.642, 13.107], [2.395, 2.525, 18.486], [4.7, 8.677, 11.026], [1.376, 8.413, 13.347], [3.652, 8.083, 14.87], [6.097, 2.148, 16.353], [8.478, 4.665, 11.506], [8.395, 7.613, 15.067], [5.556, 4.985, 13.722], [2.798, 6.931, 9.627]]}, "run_times": ["melt and quench of 2 cells with the learned potential PET-MAD, 64 runs (157 atoms): 2,213 to 6,063 s each on 4 vCPUs (AMD EPYC, Intel Xeon).", "r²SCAN relaxation, 122 runs (157 atoms): 121 to 1,077 s each on 16 vCPUs (AMD EPYC, Intel Xeon).", "HSE06 single point, 4 runs (157 atoms): 434 to 821 s each on 16 vCPUs (AMD EPYC, Intel Xeon)."]}